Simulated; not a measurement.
{"formula": "Ba2MgZn7", "space_group": "P-4m2", "property": "optical response and colour of a metal", "method": {"name": "r²SCAN", "program": "dft", "known_error": "In our tests on 21 metals, its reflectance near 633 nm missed the measured one by 4 percentage points in the median, but by 19 to 28 in copper, TiN and AuAl₂, and in an earlier test by 38 in VN."}, "notes": ["The spectrum is that of independent particles, without local fields or spin–orbit coupling. The free electrons' damping isn't calculated, but taken as 0.1 eV. The transitions between bands are smeared by 0.1 eV, and their lifetimes, which would smooth peaks and dips, are left out.", "A reflectance is a flat surface's at normal incidence, and the colour is that of its mirror reflection in daylight. They and ε are means over polarisations. The film is free-standing and has that mean ε, and the sunlight is AM1.5G. The sphere is far smaller than the wavelength, and a value for a range is a mean over photon energy. The dip is the lowest clear local minimum from 390 to 750 nm, and its place is only rough.", "The lowest plasmon is taken as the first energy at which ε₁ rises through zero with an ε₂ under 2, or under 5 if that zero is sharp. The strongest peak of energy loss can lie far higher. Over 8 eV ε₁ often grazes zero, so the plasmon can be many eV wide, and another zero could have counted. Its energy hasn't been tested against measurement."], "structure": {"cell": {"a": 4.458, "c": 11.511}, "sites": [["Ba", "2g", 0, 0.5, 0.2621], ["Mg", "1a", 0, 0, 0], ["Zn", "1b", 0.5, 0.5, 0], ["Zn", "1c", 0.5, 0.5, 0.5], ["Zn", "1d", 0, 0, 0.5], ["Zn", "2g", 0, 0.5, 0.6145], ["Zn", "2g", 0, 0.5, 0.8624]], "relaxed_in": "r²SCAN", "starting_structure": "a calculated one from the Alexandria database"}, "values": {"unscreened_plasma_energy_of_free_electrons_eV": 4.79, "least_unscreened_plasma_energy_over_polarisations_eV": 4.15, "polarisation_of_plasmon_and_onset": "across c", "lowest_plasmon_eV": 10.16, "interband_onset_eV": null, "reflectance_percent": {"450 nm": 58, "550 nm": 55, "633 nm": 66, "650 nm": 66}, "permittivity_at_633_nm": {"ε1": -10, "ε2": 14}, "dip_in_reflectance": {"wavelength_nm": 530, "reflectance_percent": 53}, "interband_ε2": {"0.5 eV": 70, "0.75 eV": 39, "1 eV": 34, "1.25 eV": 22, "1.5 eV": 19, "2 eV": 13, "3 eV": 9.6, "5 eV": 3.6}, "plasmonic_quality_−ε1/ε2_at_633_nm": 0.74, "colour_CIELAB": {"L*": 81, "a*": 7, "b*": 1, "C*": 7}, "sunlight_absorbed_by_an_opaque_piece_percent": 32, "daylight_through_a_10_nm_film_percent": 33, "width_of_hyperbolic_range_eV": 0.0, "absorption_of_a_small_sphere_in_water_um2_per_um3": {"400 to 700 nm": 21, "700 to 1350 nm": 5.0}, "mean_interband_ε2_from_800_to_2500_nm": 34}, "ground_state": {"method": "r²SCAN", "program": "dft", "energy_above_hull_meV_per_atom": 62, "magnetic_order": "none"}, "notes_on_the_results": {"notes": ["The free electrons' plasma energy is 4.79 eV (5.1 across c and 4.1 along c). The plasmon is given for light polarised across c, where the crystal conducts best. With the transitions between bands, the lowest plasmon lies at 10.16 eV, where that polarisation's ε₁ rises through zero and ε₂, with the free electrons' part, is 0.60.", "For light polarised across c, the ε₂ of the transitions between bands is already over 1 at 0.3 eV, the lowest energy that is looked at, so no onset is given. A clear window, in which it stays under 1 just above the plasmon, is looked for only where the plasmon lies under 5 eV.", "At 633 nm, depending on the polarisation, it reflects 65% across c and 68% along c, a contrast of 2 points by the unrounded values.", "The absorption of a small sphere of it in water has no strong, clear peak between 0.5 and 5 eV, but rises to 146 μm² per μm³ by 5 eV. The sphere's plasmon needs ε₁ near −3.5 and a small ε₂."]}, "run_times": {"this_property": ["r²SCAN single point with independent-particle optics (10 atoms, 256 k-points, 128-point k-mesh for the optics, 136 bands, k·p interpolation between the k-points): 87 s on 4 vCPUs (AMD EPYC)."]}}